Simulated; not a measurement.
{"material": "amorphous SiO₂/largely crystalline HfO₂ with an oxide layer of 75% Zr and 25% Ca", "family": "dipole layers between amorphous silica and largely crystalline hafnia", "design": {"dopant": "Zr", "codopant": "Ca", "share": 25}, "added_cations_1e14_per_cm2": {"Ca": 1.81, "Zr": 5.44}, "method": "Learned potentials made this structure. NEP89 quenched the two films, and PET-MAD relaxed them, and then, with every mass set to 25 u, melted the middle of the stack at 5000 K, held it at 3200 K for 4.5 ps, cooled it to 1400 K in 9 ps and then to 100 K, and relaxed it. r²SCAN at 500 eV (PAW, Γ point, dipole correction) then relaxed it for up to 12 steps, towards 0.12 eV/Å. Atoms tagged 0 stayed where the potentials put them, and those tagged 2 moved as one body. The undoped stacks' and crystalline oxides' values were calculated beforehand in the DFT code, with the same PAW files. A threshold shift is the vacuum step of a blank, which is the same stack with a layer of HfO₂, less this stack's.", "check_against_measurements": "This method missed its check: for six elements, differences between mean shifts were 0.32 V off, where 0.25 was allowed and predicting no change gives 0.44. That supports a large change's direction, and not its size. The other quantities are unchecked. No measured shift was compared for Ca. No measured shift was compared for Zr.", "limits": "There is no silicon channel, gate metal or fixed charge, and the layer was put at the interface by hand. The potentials have no explicit long-range electrostatics. PET-MAD's energies favour large dipoles more than r²SCAN's do, so it probably exaggerates differences between layers. The slab's free faces can set its gap. The melt's height is fixed by an assumed volume for each oxide, which the added thickness mostly repeats.", "note": "This is one small glass. Its step scatters from glass to glass by 0.6 to 1.2 V, depending on the layer, so only the mean of many is a prediction. A state's shares are as the DFT code divides it among the atoms, and another division would give other shares.", "zero_of_the_shifts": "The blank only adds HfO₂ to HfO₂, which should shift nothing, yet its vacuum step lies 0.26 ± 0.05 V from that of the stack with no layer, for an unknown cause. So the zero of these shifts is unsure by about that much, and those from the blank were mostly more negative than the measured ones.", "threshold_shift_of_all_cells_V": {"mean": -0.308, "standard_error": 0.065, "cells": 126, "mean_from_the_stack_with_no_layer": -0.053}, "r2SCAN": {"vacuum_step_hafnia_less_silica_eV": -1.273, "slab_gap_eV": 3.899, "highest_filled_state_shares": {"O": 0.94, "Si": 0.04, "Hf": 0.0, "Zr": 0.01, "Ca": 0.01}, "lowest_empty_state_shares": {"O": 0.41, "Si": 0.0, "Hf": 0.55, "Zr": 0.04, "Ca": 0.0}, "threshold_shift_V": 0.275, "largest_force_left_eV_per_angstrom": 0.384, "dopants": {"Ca": {"effective_coordination_number": 2.76, "oxygen_bond_angstrom": 2.252, "share_of_its_oxygens_on_Si": 0.67, "share_of_its_oxygens_on_Hf": 0.17}, "Zr": {"effective_coordination_number": 5.02, "oxygen_bond_angstrom": 2.069, "share_of_its_oxygens_on_Si": 0.33, "share_of_its_oxygens_on_Hf": 0.58}}, "Si_O_Si_bridges": 42, "oxygens_on_one_Si": 12, "O_O_bonds": 0}, "structure_from_the_learned_potentials": {"cell_angstrom": [10.5, 10.5, 29.0], "elements": "O O Si Si Si Si O Si O O O Si O O O O O O O O Si Si Si Si O O O O O O O Si O O O O O O Si O Si O O O Si Si Si Si O O Si Si Si O O O Si O O O O O O Si Si Si O O O O O O Hf O O O Hf O Hf O O Hf Hf O Hf O O O O Hf O Hf Hf O O O O O O O O O O O O O O O O Hf O O Hf Hf O Hf O O O O Hf Hf Hf O Hf Hf Hf Hf O O O O O O Hf O O O O Hf Hf O O Hf O O Zr O O Ca Zr O O Ca O O Zr Zr Zr O Zr O O O O O", "tags": "0100001111100111010100100100001000100110110110111110111110110001001100001121112222212221222111221122212121111112122221121212122112112221121121211111111111111111111111", "positions_angstrom": [[1.488, 1.186, 6.906], [3.577, 0.499, 12.882], [5.208, 3.607, 6.25], [2.001, 6.512, 8.471], [0.108, 1.765, 7.601], [2.524, 10.424, 6.68], [10.084, 1.973, 14.611], [7.579, 1.046, 11.578], [1.464, 1.262, 11.517], [3.705, 1.125, 10.222], [7.061, 2.479, 12.1], [10.142, 4.735, 7.9], [2.964, 9.984, 8.199], [10.245, 8.38, 11.138], [5.249, 9.39, 9.727], [8.864, 9.544, 13.065], [0.076, 7.246, 5.107], [0.03, 5.841, 10.992], [6.92, 10.474, 6.119], [4.583, 0.919, 15.348], [5.449, 0.636, 6.453], [6.545, 5.991, 6.392], [4.319, 4.075, 12.956], [3.738, 6.014, 6.115], [5.057, 3.62, 7.867], [6.63, 3.829, 9.91], [7.717, 6.801, 5.636], [5.443, 2.107, 5.773], [2.614, 6.814, 5.282], [1.752, 9.341, 5.748], [2.045, 7.186, 9.992], [5.653, 4.68, 8.93], [9.348, 0.839, 7.091], [1.266, 7.563, 7.475], [7.615, 8.66, 10.759], [9.539, 5.99, 7.08], [3.376, 6.123, 7.7], [3.369, 5.407, 12.926], [9.626, 4.571, 10.74], [9.103, 8.836, 6.222], [6.953, 9.637, 9.64], [0.177, 1.596, 9.216], [10.342, 3.314, 7.12], [9.246, 1.104, 11.511], [6.895, 3.941, 11.485], [9.23, 7.217, 6.036], [3.077, 1.452, 11.715], [7.596, 0.016, 16.492], [4.648, 5.462, 9.897], [9.193, 4.467, 9.184], [0.085, 1.758, 10.842], [4.172, 0.146, 9.078], [2.023, 5.957, 13.716], [8.334, 4.651, 11.709], [0.037, 3.331, 11.167], [1.623, 7.104, 12.581], [0.828, 7.198, 11.175], [7.96, 9.428, 8.316], [3.594, 2.973, 12.021], [7.186, 0.697, 10.047], [6.523, 4.466, 5.824], [3.907, 4.44, 5.687], [3.986, 0.092, 5.933], [8.751, 8.369, 11.94], [1.427, 7.761, 5.858], [8.323, 10.082, 6.889], [5.729, 4.67, 12.354], [4.56, 3.617, 14.468], [5.176, 6.732, 5.925], [1.083, 5.178, 8.511], [6.45, 5.825, 8.042], [5.37, 0.556, 8.072], [0.569, 1.869, 19.719], [0.507, 8.417, 18.23], [7.552, 4.236, 22.071], [4.043, 8.396, 18.228], [5.838, 4.439, 18.658], [9.4, 5.602, 20.022], [7.552, 8.017, 23.45], [0.557, 6.77, 21.869], [4.052, 4.242, 22.081], [5.803, 5.352, 22.354], [4.05, 8.02, 23.456], [1.019, 9.885, 14.031], [5.802, 0.108, 22.363], [0.552, 4.241, 22.08], [9.302, 1.471, 23.843], [5.819, 5.624, 20.269], [2.301, 1.476, 23.85], [4.052, 2.772, 23.474], [5.802, 1.473, 23.84], [0.583, 6.989, 19.777], [7.53, 1.822, 19.74], [5.779, 8.108, 20.004], [2.302, 9.168, 23.887], [2.302, 3.92, 23.893], [2.394, 4.128, 16.353], [2.155, 9.275, 16.49], [9.298, 3.916, 23.892], [0.555, 9.495, 22.07], [4.044, 1.522, 21.887], [5.836, 0.366, 20.134], [2.301, 6.725, 23.834], [7.559, 0.768, 15.078], [7.551, 1.518, 21.885], [9.283, 2.904, 19.843], [7.456, 3.235, 18.164], [7.452, 5.738, 18.234], [7.494, 0.622, 18.026], [7.591, 7.078, 19.767], [0.888, 5.936, 17.978], [4.04, 6.771, 21.87], [9.395, 9.608, 18.643], [0.554, 8.018, 23.455], [5.804, 9.164, 23.882], [2.302, 0.114, 22.368], [7.552, 9.491, 22.064], [2.357, 0.437, 20.24], [2.372, 2.926, 19.769], [4.05, 9.495, 22.07], [3.789, 2.633, 15.979], [0.552, 2.771, 23.475], [4.075, 1.734, 19.748], [9.303, 6.721, 23.822], [2.333, 9.662, 18.527], [9.302, 5.352, 22.354], [2.302, 5.358, 22.359], [5.697, 9.516, 18.487], [5.778, 2.932, 20.05], [5.805, 3.918, 23.893], [9.378, 8.141, 20.101], [4.023, 0.415, 18.234], [5.8, 6.724, 23.821], [0.554, 1.523, 21.888], [7.552, 2.769, 23.471], [4.122, 5.612, 18.305], [9.191, 0.406, 20.196], [9.301, 9.161, 23.88], [6.283, 9.56, 16.401], [9.152, 4.361, 18.272], [9.304, 0.108, 22.363], [2.11, 1.686, 15.536], [7.55, 6.764, 21.866], [4.027, 7.033, 19.772], [9.139, 9.945, 16.506], [4.366, 8.96, 14.249], [2.348, 4.448, 18.373], [8.381, 7.051, 12.704], [9.466, 4.429, 16.248], [9.132, 5.796, 14.264], [9.754, 0.02, 14.499], [7.608, 8.609, 18.419], [0.501, 3.242, 18.012], [4.317, 7.004, 11.241], [2.288, 8.182, 19.988], [4.306, 3.085, 17.937], [0.561, 3.336, 15.623], [1.1, 7.437, 16.377], [5.769, 10.293, 14.232], [2.418, 6.72, 15.057], [2.797, 10.215, 14.755], [0.876, 4.83, 14.056], [10.039, 7.448, 15.407], [0.583, 0.432, 18.37], [6.65, 0.087, 12.485], [2.262, 5.628, 20.2]]}, "structure_after_r2SCAN": {"cell_angstrom": [10.5, 10.5, 29.0], "elements": "O O Si Si Si Si O Si O O O Si O O O O O O O O Si Si Si Si O O O O O O O Si O O O O O O Si O Si O O O Si Si Si Si O O Si Si Si O O O Si O O O O O O Si Si Si O O O O O O Hf O O O Hf O Hf O O Hf Hf O Hf O O O O Hf O Hf Hf O O O O O O O O O O O O O O O O Hf O O Hf Hf O Hf O O O O Hf Hf Hf O Hf Hf Hf Hf O O O O O O Hf O O O O Hf Hf O O Hf O O Zr O O Ca Zr O O Ca O O Zr Zr Zr O Zr O O O O O", "tags": "0100001111100111010100100100001000100110110110111110111110110001001100001121112222212221222111221122212121111112122221121212122112112221121121211111111111111111111111", "positions_angstrom": [[1.488, 1.186, 6.906], [3.42, 0.247, 12.68], [5.208, 3.607, 6.25], [2.001, 6.512, 8.471], [0.108, 1.765, 7.601], [2.524, 10.424, 6.68], [10.792, 1.863, 14.407], [7.708, 1.038, 11.553], [1.47, 1.299, 11.472], [3.706, 1.179, 10.168], [7.357, 2.52, 12.029], [10.142, 4.735, 7.9], [2.964, 9.984, 8.199], [10.314, 8.288, 11.319], [5.294, 9.435, 9.762], [8.863, 9.434, 13.209], [0.076, 7.246, 5.107], [0.162, 5.769, 11.091], [6.92, 10.474, 6.119], [5.143, 0.654, 15.06], [5.449, 0.636, 6.453], [6.545, 5.991, 6.392], [4.507, 3.919, 12.996], [3.738, 6.014, 6.115], [5.057, 3.62, 7.867], [6.653, 3.782, 9.848], [7.717, 6.801, 5.636], [5.443, 2.107, 5.773], [2.614, 6.814, 5.282], [1.752, 9.341, 5.748], [2.036, 7.209, 9.962], [5.653, 4.68, 8.93], [9.348, 0.839, 7.091], [1.266, 7.563, 7.475], [7.694, 8.679, 10.799], [9.539, 5.99, 7.08], [3.376, 6.123, 7.7], [3.634, 5.297, 13.045], [9.656, 4.601, 10.734], [9.103, 8.836, 6.222], [6.996, 9.647, 9.662], [0.162, 1.607, 9.208], [10.342, 3.314, 7.12], [9.367, 0.913, 11.54], [7.0, 3.931, 11.398], [9.23, 7.217, 6.036], [3.077, 1.401, 11.661], [8.252, 0.121, 16.404], [4.691, 5.471, 9.925], [9.212, 4.509, 9.191], [0.081, 1.738, 10.82], [4.172, 0.146, 9.078], [2.272, 5.908, 13.712], [8.33, 4.802, 11.608], [-0.101, 3.276, 11.205], [1.894, 7.018, 12.528], [0.945, 7.145, 11.215], [7.96, 9.428, 8.316], [3.648, 2.854, 12.13], [7.277, 0.711, 10.034], [6.523, 4.466, 5.824], [3.907, 4.44, 5.687], [3.986, 0.092, 5.933], [8.775, 8.294, 12.026], [1.427, 7.761, 5.858], [8.323, 10.082, 6.889], [5.815, 4.582, 12.275], [4.982, 3.353, 14.4], [5.176, 6.732, 5.925], [1.083, 5.178, 8.511], [6.45, 5.825, 8.042], [5.37, 0.556, 8.072], [1.266, 2.007, 19.549], [1.145, 8.538, 18.058], [8.244, 4.381, 21.904], [4.778, 8.549, 18.145], [6.498, 4.548, 18.493], [10.07, 5.734, 19.872], [8.245, 8.162, 23.283], [1.249, 6.915, 21.702], [4.744, 4.386, 21.914], [6.495, 5.497, 22.188], [4.742, 8.165, 23.289], [1.306, 9.395, 14.509], [6.495, 0.253, 22.196], [1.244, 4.386, 21.914], [9.994, 1.616, 23.676], [6.495, 5.755, 20.093], [2.993, 1.621, 23.684], [4.744, 2.917, 23.307], [6.494, 1.618, 23.674], [1.274, 7.079, 19.582], [8.199, 1.976, 19.613], [6.483, 8.227, 19.903], [2.994, 9.313, 23.72], [2.994, 4.065, 23.727], [3.025, 3.96, 16.152], [2.968, 9.267, 16.413], [9.991, 4.061, 23.725], [1.247, 9.64, 21.904], [4.737, 1.668, 21.721], [6.496, 0.516, 19.992], [2.993, 6.87, 23.667], [8.177, 0.846, 14.986], [8.243, 1.663, 21.718], [9.958, 3.04, 19.7], [8.109, 3.334, 18.035], [8.13, 5.84, 18.071], [8.125, 0.737, 17.91], [8.289, 7.175, 19.614], [1.511, 6.047, 17.759], [4.732, 6.916, 21.703], [10.071, 9.729, 18.554], [1.246, 8.163, 23.288], [6.496, 9.309, 23.715], [2.994, 0.259, 22.201], [8.244, 9.636, 21.897], [3.074, 0.588, 20.064], [3.053, 3.085, 19.527], [4.742, 9.64, 21.904], [4.386, 2.316, 15.972], [1.244, 2.916, 23.308], [4.74, 1.892, 19.571], [9.995, 6.866, 23.656], [3.029, 9.754, 18.349], [9.994, 5.497, 22.188], [2.994, 5.503, 22.192], [6.409, 9.636, 18.431], [6.442, 3.08, 19.925], [6.497, 4.063, 23.726], [10.08, 8.266, 19.972], [4.7, 0.601, 17.99], [6.492, 6.869, 23.654], [1.246, 1.668, 21.721], [8.244, 2.914, 23.304], [4.791, 5.735, 18.116], [9.859, 0.555, 20.054], [9.993, 9.306, 23.714], [6.994, 9.575, 16.328], [9.808, 4.453, 18.128], [9.996, 0.253, 22.197], [2.69, 1.482, 15.487], [8.242, 6.909, 21.7], [4.707, 7.138, 19.61], [9.79, 10.039, 16.391], [4.885, 8.781, 13.955], [3.004, 4.606, 18.091], [8.309, 7.007, 12.799], [9.981, 4.254, 16.105], [9.348, 5.674, 14.268], [10.182, 0.021, 14.321], [8.298, 8.726, 18.313], [1.142, 3.332, 17.857], [4.614, 6.89, 11.477], [2.954, 8.298, 19.805], [5.018, 3.187, 17.772], [1.14, 3.267, 15.532], [1.352, 7.762, 16.095], [6.46, 9.887, 14.228], [2.662, 6.749, 15.005], [3.327, 10.053, 14.588], [1.169, 4.762, 13.993], [10.182, 7.255, 15.45], [1.26, 0.545, 18.237], [6.738, 0.162, 12.471], [2.942, 5.752, 20.012]]}, "run_times": ["melt and quench of 2 cells with the learned potential PET-MAD, 64 runs (166 atoms): 1,982 to 6,646 s each on 4 vCPUs (AMD EPYC, Intel Xeon).", "r²SCAN relaxation, 126 runs (166 atoms): 110 to 870 s each on 16 vCPUs (AMD EPYC, Intel Xeon).", "HSE06 single point, 4 runs (166 atoms): 451 to 991 s each on 16 vCPUs (AMD EPYC, Intel Xeon)."]}